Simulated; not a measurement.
{"formula": "CdZn4Te4Se", "space_group": "Imm2", "property": "shifts of the vibrations at Γ with pressure", "method": {"name": "harmonic modes at Γ, from force constants by displacements in r²SCAN+rVV10, in cells with 2% less and more volume, with the shape and atoms relaxed", "program": "The DFT code, with our own scripts for the modes and their slopes", "known_error": "In our tests on 14 insulators without moments, half of 62 measured slopes, all under 10 cm⁻¹ per GPa, were met within 0.4, and nine in ten within 1.1."}, "notes": ["A Grüneisen parameter is −d ln ν/d ln V, and a slope is that times the frequency over the bulk modulus, both at zero pressure and 0 K.", "Under 50 cm⁻¹ neither a Grüneisen parameter nor a slope counts as a value, since a small error in the forces can change them much.", "In our tests, two codes' Grüneisen parameters differed by up to 0.15 for lines above 170 cm⁻¹, and mostly by up to 0.4 for those from 90 to 150, and none under 90 was compared. For a line near 90 cm⁻¹ that pressure softens fast, they were −5.9 and −4.4.", "Polar modes are taken at their transverse frequencies.", "The values leave out spin–orbit coupling.", "The remaining notes are on the crystal's structure and ground state.", "The gap in r²SCAN+rVV10 is typically 20 to 30% too narrow, by our tests.", "With spin–orbit coupling a gap in r²SCAN+rVV10 is usually too narrow, so it needn't be nearer the real one than the gap without."], "values": {"highest_mode_slope_cm-1_per_GPa": 7.1, "highest_mode_gruneisen_parameter": 1.73, "least_gruneisen_parameter_of_modes_from_50_cm-1": -1.4, "modes": [{"frequency_cm-1": 41, "symmetry": "B1", "allowed_in": "Raman and infrared", "gruneisen_parameter": null, "slope_cm-1_per_GPa": null, "kinetic_energy_and_motion": "Cd 46%, Te 21%, Se 20%"}, {"frequency_cm-1": 41, "symmetry": "A2", "allowed_in": "Raman", "gruneisen_parameter": null, "slope_cm-1_per_GPa": null, "kinetic_energy_and_motion": "Te 64%, Zn 36%"}, {"frequency_cm-1": 51, "symmetry": "B1", "allowed_in": "Raman and infrared", "gruneisen_parameter": -1.4, "slope_cm-1_per_GPa": -1.4, "kinetic_energy_and_motion": "Te 49%, Zn 37%"}, {"frequency_cm-1": 55, "symmetry": "A2", "allowed_in": "Raman", "gruneisen_parameter": -1.4, "slope_cm-1_per_GPa": -1.4, "kinetic_energy_and_motion": "Te 55%, Zn 45%"}, {"frequency_cm-1": 58, "symmetry": "B2", "allowed_in": "Raman and infrared", "gruneisen_parameter": -0.3, "slope_cm-1_per_GPa": -0.3, "kinetic_energy_and_motion": "Te 43%, Zn 29%, Cd 23%"}, {"frequency_cm-1": 60, "symmetry": "A1", "allowed_in": "Raman and infrared", "gruneisen_parameter": 0.1, "slope_cm-1_per_GPa": 0.1, "kinetic_energy_and_motion": "Te 34%, Cd 32%, Zn 24%"}, {"frequency_cm-1": 67, "symmetry": "B2", "allowed_in": "Raman and infrared", "gruneisen_parameter": -0.2, "slope_cm-1_per_GPa": -0.3, "kinetic_energy_and_motion": "Zn 40%, Te 39%, Cd 17%"}, {"frequency_cm-1": 71, "symmetry": "A1", "allowed_in": "Raman and infrared", "gruneisen_parameter": -0.4, "slope_cm-1_per_GPa": -0.5, "kinetic_energy_and_motion": "Te 51%, Zn 48%"}, {"frequency_cm-1": 101, "symmetry": "A1", "allowed_in": "Raman and infrared", "gruneisen_parameter": 1.1, "slope_cm-1_per_GPa": 2.1, "kinetic_energy_and_motion": "Te 63%, Zn 30%"}, {"frequency_cm-1": 102, "symmetry": "B2", "allowed_in": "Raman and infrared", "gruneisen_parameter": 1.0, "slope_cm-1_per_GPa": 2.0, "kinetic_energy_and_motion": "Zn 39%, Te 33%, Se 21%"}, {"frequency_cm-1": 140, "symmetry": "B2", "allowed_in": "Raman and infrared", "gruneisen_parameter": 1.4, "slope_cm-1_per_GPa": 3.7, "kinetic_energy_and_motion": "Te 81%"}, {"frequency_cm-1": 143, "symmetry": "A1", "allowed_in": "Raman and infrared", "gruneisen_parameter": 1.5, "slope_cm-1_per_GPa": 4.0, "kinetic_energy_and_motion": "Te 75%"}, {"frequency_cm-1": 153, "symmetry": "B2", "allowed_in": "Raman and infrared", "gruneisen_parameter": 1.5, "slope_cm-1_per_GPa": 4.4, "kinetic_energy_and_motion": "Te 62%, Cd 30%"}, {"frequency_cm-1": 155, "symmetry": "A1", "allowed_in": "Raman and infrared", "gruneisen_parameter": 1.3, "slope_cm-1_per_GPa": 3.8, "kinetic_energy_and_motion": "Zn 41%, Cd 40%"}, {"frequency_cm-1": 171, "symmetry": "B2", "allowed_in": "Raman and infrared", "gruneisen_parameter": 1.47, "slope_cm-1_per_GPa": 4.8, "kinetic_energy_and_motion": "Zn 85%"}, {"frequency_cm-1": 174, "symmetry": "B1", "allowed_in": "Raman and infrared", "gruneisen_parameter": 1.76, "slope_cm-1_per_GPa": 5.8, "kinetic_energy_and_motion": "Se 49%, Cd 23%, Zn 18%"}, {"frequency_cm-1": 176, "symmetry": "A1", "allowed_in": "Raman and infrared", "gruneisen_parameter": 1.78, "slope_cm-1_per_GPa": 6.0, "kinetic_energy_and_motion": "Zn 66%, Te 33%"}, {"frequency_cm-1": 176, "symmetry": "A2", "allowed_in": "Raman", "gruneisen_parameter": 2.13, "slope_cm-1_per_GPa": 7.1, "kinetic_energy_and_motion": "Zn 56%, Te 44%"}, {"frequency_cm-1": 178, "symmetry": "B1", "allowed_in": "Raman and infrared", "gruneisen_parameter": 1.91, "slope_cm-1_per_GPa": 6.5, "kinetic_energy_and_motion": "Zn 47%, Te 31%, Se 15%"}, {"frequency_cm-1": 178, "symmetry": "B2", "allowed_in": "Raman and infrared", "gruneisen_parameter": 1.78, "slope_cm-1_per_GPa": 6.0, "kinetic_energy_and_motion": "Zn 61%, Te 39%"}, {"frequency_cm-1": 179, "symmetry": "A2", "allowed_in": "Raman", "gruneisen_parameter": 1.92, "slope_cm-1_per_GPa": 6.5, "kinetic_energy_and_motion": "Zn 63%, Te 37%"}, {"frequency_cm-1": 180, "symmetry": "B1", "allowed_in": "Raman and infrared", "gruneisen_parameter": 1.9, "slope_cm-1_per_GPa": 6.5, "kinetic_energy_and_motion": "Zn 58%, Te 36%"}, {"frequency_cm-1": 184, "symmetry": "A1", "allowed_in": "Raman and infrared", "gruneisen_parameter": 1.92, "slope_cm-1_per_GPa": 6.7, "kinetic_energy_and_motion": "Zn 52%, Te 45%"}, {"frequency_cm-1": 188, "symmetry": "A1", "allowed_in": "Raman and infrared", "gruneisen_parameter": 1.41, "slope_cm-1_per_GPa": 5.0, "kinetic_energy_and_motion": "Zn 57%, Te 37%"}, {"frequency_cm-1": 189, "symmetry": "B2", "allowed_in": "Raman and infrared", "gruneisen_parameter": 1.7, "slope_cm-1_per_GPa": 6.1, "kinetic_energy_and_motion": "Zn 67%, Te 31%"}, {"frequency_cm-1": 197, "symmetry": "A1", "allowed_in": "Raman and infrared", "gruneisen_parameter": 1.71, "slope_cm-1_per_GPa": 6.4, "kinetic_energy_and_motion": "Zn 51%, Se 44%; stretches Zn–Se"}, {"frequency_cm-1": 217, "symmetry": "B2", "allowed_in": "Raman and infrared", "gruneisen_parameter": 1.73, "slope_cm-1_per_GPa": 7.1, "kinetic_energy_and_motion": "Se 53%, Zn 44%; stretches Zn–Se"}], "bulk_modulus_GPa": 53, "percent_change_of_axes_for_1_percent_of_volume": {"a": 0.34, "b": 0.34, "c": 0.32}}, "structure": {"cell": {"a": 4.304, "b": 21.417, "c": 6.097}, "sites": [["Cd", "2a", 0, 0, 0], ["Zn", "4d", 0, 0.2029, 0.0334], ["Zn", "4d", 0, 0.4032, 0.0313], ["Te", "4d", 0, 0.1029, 0.2845], ["Te", "4d", 0, 0.3027, 0.2844], ["Se", "2b", 0, 0.5, 0.2459]], "relaxed_in": "r²SCAN+rVV10", "starting_structure": "a calculated one, made by putting other elements into a structure from the Materials Project or the Crystallography Open Database and relaxing it with the learned potential PET-OMat"}, "ground_state": {"method": "r²SCAN+rVV10", "program": "dft", "energy_above_hull_meV_per_atom": 13, "magnetic_order": "none"}, "notes_on_the_results": {"notes": ["A separate calculation of its harmonic spectrum, by frozen waves, found no imaginary mode at its own wavevectors."]}, "run_times": {"this_property": ["r²SCAN+rVV10 relaxation in a fixed cell, 6 runs (10 atoms, 200 k-points): from 14 s (1 step) to 32 s (4 steps) on 16 vCPUs (AMD EPYC), summing to 2.1 min.", "r²SCAN+rVV10 finite-difference Γ-point phonons with their ground state, 3 runs (10 atoms, 64 k-points): 85 s to 1.9 min each on 16 vCPUs, summing to 4.7 min.", "Together these used 1.8 vCPU-hours."]}}